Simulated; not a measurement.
{"formula": "BiPO4", "space_group": "P3_121", "property": "band gap under pressure", "method": {"name": "r²SCAN, from cells of slightly less and more volume with the shape and atoms relaxed, at 0 K", "program": "dft", "known_error": "In our tests of r²SCAN on nine mostly stiff crystals without moments, the gap's dE/d ln V was on average 1.0 eV from the measured one and its dE/dP 7 meV per GPa, though a soft crystal's error per GPa can be many times that."}, "notes": ["The slopes leave out spin–orbit coupling, which can change them.", "The remaining notes are on the crystal's structure and ground state.", "A real form can lie above another if it is made at high pressure or temperature. DFT can also misrank two forms, as r²SCAN puts rutile above anatase, and hcp Co above bcc.", "With spin–orbit coupling a gap in r²SCAN is usually too narrow, so it needn't be nearer the real one than the gap without."], "caution": "Some of these results are doubtful; see the notes after them.", "values": {"gap_slope_with_pressure_meV_per_GPa": 14.1, "gap_slope_with_log_volume_eV": -0.89, "least_direct_gap_slope_with_log_volume_eV": -1.77, "hydrostatic_bulk_modulus_GPa": 63.0}, "measured": ["Measured on BiPO4 (monazite-type monoclinic (phase II), P21/c): bulk modulus 101 GPa (300 K, high-pressure powder XRD).", "Measured on BiPO4 (P21/c): bulk modulus 117 GPa (high-pressure powder X-ray diffraction)."], "structure": {"cell": {"a": 7.004, "c": 6.473}, "sites": [["Bi", "3a", 0.4847, 0, "1/3"], ["P", "3b", 0.4388, 0, "5/6"], ["O", "6c", 0.1231, 0.6237, 0.3268], ["O", "6c", 0.158, 0.3931, 0.0382]], "relaxed_in": "r²SCAN", "starting_structure": "a calculated one from the Materials Project"}, "ground_state": {"method": "r²SCAN", "program": "dft", "energy_above_hull_meV_per_atom": 10, "band_gap_eV": 4.94, "band_gap_with_spin_orbit_eV": 4.1, "magnetic_order": "none"}, "notes_on_the_results": {"notes": ["With 2% less and more volume (steps of 0.02 in ln V), and the shape and atoms relaxed, the pressure changes by +1.34 and −1.18 GPa, which is a bulk modulus of 63.0 GPa. Each 1% of volume changes a by 0.40% and c by 0.21%.", "The r²SCAN gap changes by +18 meV when squeezed and by −17 meV when stretched, so dE/d ln V is −0.89 eV and dE/dP is 14.1 meV per GPa.", "The least direct gap changes by +35 meV when squeezed and by −36 meV when stretched, so its dE/d ln V is −1.77 eV and its dE/dP is 28.1 meV per GPa.", "A slope of under 1 eV in the volume is within the method's error, so even its sign is unsure.", "The remaining notes are on the crystal's structure and ground state.", "The crystal lies 10 meV per atom above another structure of this formula, one from the Materials Project in space group P2_1/c.", "Without spin–orbit coupling, a wide gap in r²SCAN of an oxide of Bi is typically within about 10% of the measured edge of absorption."]}, "run_times": {"this_property": ["r²SCAN relaxation in a fixed cell, 5 runs (18 atoms, 162 k-points): from 12 s (2 steps) to 68 s (6 steps) on 16 vCPUs (AMD EPYC), summing to 2.3 min.", "r²SCAN single point with band energies (18 atoms, 48 k-points, bands at 53 k-points): 12 s on 16 vCPUs (AMD EPYC).", "r²SCAN single point with band energies, 2 runs (18 atoms, 48 k-points, bands at 36 k-points): 25 to 27 s each on 4 vCPUs (AMD EPYC).", "Together these used 43 vCPU-minutes."]}}